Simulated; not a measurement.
{"formula": "Ge2Sb2S5", "space_group": "P-3m1", "property": "Seebeck coefficient against doping and temperature", "of": {"carriers": "holes"}, "method": {"name": "Boltzmann equation at a constant relaxation time, on r²SCAN's bands with spin–orbit coupling and without rVV10", "program": "The DFT code and BoltzTraP2 26.3.1", "known_error": "In our tests on six undoped semimetals at 300 K, it had the wrong sign in four, and missed the measured coefficients by 9 to 177 μV/K. In later tests with the DFT code on ScAs and WSi₂, whose bands overlap by over 1 eV, it had the right signs, and missed their small coefficients by up to 7 μV/K. In our tests on 18 doped crystals with gaps under 1 eV in r²SCAN, it missed 76 measured coefficients by 24 μV/K in the median, and nine in ten by under 100. Our checks add no k-points between the lines that a note describes, so a value can occasionally be off by several times what they show, above all where many bands cross near an edge, as in a supercell."}, "notes": ["Each mass is that of one parabolic band with as many holes and the same conductivity or Seebeck coefficient. Those are of the holes alone, and count the undoped crystal's own among them.", "The values without an axis are for grains of all orientations side by side.", "While one sign of carrier conducts, the coefficient depends on how the relaxation time changes with energy, and not on its length. The second set of values has scattering in proportion to the density of states, which in doped crystals missed measurements by more, nearly always falling short, and sometimes had the wrong sign. Among undoped semimetals it had the measured sign in CoSi, NbP, NbAs, TaAs and ScAs, but on r²SCAN's bands not in Fe₂VAl.", "Doping only moves the Fermi level in the static crystal's bands, which is crude at 10²¹ per cm³. Phonon drag and polarons are left out, and whether the crystal can be so doped or so heated isn't calculated."], "caution": "Some of these results are doubtful; see the notes after them.", "structure": {"cell": {"a": 3.788, "c": 16.532}, "sites": [["Ge", "2c", 0, 0, 0.3415], ["Sb", "2d", "1/3", "2/3", 0.1121], ["S", "1a", 0, 0, 0], ["S", "2d", "1/3", "2/3", 0.4127], ["S", "2d", "1/3", "2/3", 0.7969]], "relaxed_in": "r²SCAN+rVV10", "starting_structure": "a calculated one from the Alexandria database"}, "values": {"net_doping_per_cm3": [1e+18, 1e+19, 1e+20, 1e+21], "seebeck_coefficient_microvolt_per_K": {"300 K": [-18, -15, 11, 22], "600 K": [-46, -44, -24, 40], "900 K": [-52, -51, -37, 52]}, "seebeck_coefficient_with_scattering_by_density_of_states_microvolt_per_K": {"300 K": [-4, -2, 22, 22], "600 K": [-2, -1, 14, 35], "900 K": [1, 2, 12, 38]}, "seebeck_coefficient_by_axis_microvolt_per_K": {"a": {"300 K": [-12, -8, 21, 19], "600 K": [-47, -45, -22, 34], "900 K": [-59, -57, -42, 45]}, "c": {"300 K": [-39, -38, -24, 45], "600 K": [-40, -39, -34, 68], "900 K": [-19, -18, -12, 89]}}, "conductivity_over_relaxation_time_1e18_per_ohm_m_s": {"300 K": [9.1, 9.1, 9.3, 21], "600 K": [13, 13, 13, 21], "900 K": [17, 17, 16, 22]}, "conductivity_over_relaxation_time_by_axis_1e18_per_ohm_m_s": {"a": {"300 K": [10, 10, 11, 27], "600 K": [16, 16, 15, 27], "900 K": [21, 21, 20, 27]}, "c": {"300 K": [6.4, 6.3, 5.8, 8.9], "600 K": [7.2, 7.2, 6.8, 9.7], "900 K": [7.7, 7.7, 7.5, 11]}}, "undoped_seebeck_coefficient_microvolt_per_K": {"300 K": -18, "600 K": -46, "900 K": -53}, "undoped_seebeck_coefficient_with_scattering_by_density_of_states_microvolt_per_K": {"300 K": -5, "600 K": -2, "900 K": 1}, "undoped_seebeck_coefficient_by_axis_microvolt_per_K": {"a": {"300 K": -12, "600 K": -47, "900 K": -59}, "c": {"300 K": -39, "600 K": -40, "900 K": -19}}, "undoped_conductivity_over_relaxation_time_1e18_per_ohm_m_s": {"300 K": 9.1, "600 K": 13, "900 K": 17}, "undoped_conductivity_over_relaxation_time_by_axis_1e18_per_ohm_m_s": {"a": {"300 K": 10, "600 K": 16, "900 K": 21}, "c": {"300 K": 6.4, "600 K": 7.2, "900 K": 7.7}}, "undoped_carriers_of_each_sign_per_cm3": {"300 K": 8.5e+19, "600 K": 1.6e+20, "900 K": 2.5e+20}, "fermi_level_below_the_valence_band_top_eV": {"300 K": [0.03, 0.03, 0.05, 0.29], "600 K": [0.04, 0.04, 0.06, 0.29], "900 K": [0.04, 0.05, 0.07, 0.29]}, "conductivity_mass_in_electron_masses": {"300 K": [0.55, 0.56, 0.62, 1.3], "600 K": [0.81, 0.81, 0.85, 1.3], "900 K": [0.99, 1.0, 1.0, 1.4]}, "seebeck_mass_in_electron_masses": {"300 K": [1.1, 1.1, 0.99, 0.75], "600 K": [0.86, 0.86, 0.83, 0.7], "900 K": [0.8, 0.8, 0.79, 0.76]}, "highest_power_factor_over_relaxation_time_1e10_W_per_m_K2_s": {"300 K": 1.1, "600 K": 3.3, "900 K": 6.0}, "doping_at_that_power_factor_per_cm3": {"300 K": 9e+20, "600 K": 1e+21, "900 K": 1e+21}, "seebeck_coefficient_at_that_power_factor_microvolt_per_K": {"300 K": 24, "600 K": 40, "900 K": 52}, "overlap_of_these_bands_eV": 0.06}, "ground_state": {"method": "r²SCAN+rVV10", "program": "dft", "energy_above_hull_meV_per_atom": 141, "magnetic_order": "none"}, "notes_on_the_results": {"notes": ["The undoped crystal's own electrons and holes change the coefficient by 10 μV/K or more up to 10²⁰ per cm³ at 300 K, up to 10²⁰ at 600 K and up to 10²¹ at 900 K, and the second set's often at heavier doping and lower temperature too. Those values, of which some even have their sign reversed, hang on the overlap, and on giving electrons and holes the same relaxation time. r²SCAN can close a real gap. HSE06 gives these bands a gap of 0.07 eV.", "The bands have an overlap of 0.06 eV, against an overlap of 0.10 eV without spin–orbit coupling. A narrow gap or an overlap can change much with the method, and these results with it.", "The sums count the calculated bands' states within 1.2 eV of the band edges, with BoltzTraP2's limit on the Fermi function's argument (fd._FD_XMAX) set to 60. For the second set, our script finds the mean squared velocity at each energy in bins of 0.005 meV, on up to eight randomly shifted k-meshes.", "BoltzTraP2 interpolated the bands from 1,872 k-points that symmetry leaves distinct, and misses further points near the edges by about 1 meV. The crystal's lattice planes lie up to 16.5 Å apart, so each k-point near a band edge was put on a line of 16 across the zone, at right angles to those planes. As a check, the sums were repeated with lines of half as many, and with a Fourier series that is smoother from one line to the next, and on a coarser mesh of the interpolated bands, each time with other random shifts. That changes the given tables of Seebeck coefficients and conductivities by 1% or less, with a coefficient's size taken as at least 86 μV/K and at most 500.", "If the real crystal has a gap, even HSE06 may leave it too narrow or closed, since the structure was relaxed without one, which can move the bonds that set it.", "The undoped values hang on the overlap, and the coefficient above all on the assumption that electrons and holes have the same relaxation time. At 900 K the two sets disagree even in its sign, so the bands alone don't settle it.", "The highest power factor is sought among the dopings of 10¹⁷ to 10²¹ per cm³ that give the coefficient the carriers' own sign, and leave the Fermi level within 0.5 eV of the overlap. At 900 K it is still rising at one of those limits. At 300, 600 and 900 K its coefficient is under 100 μV/K in size, so the carriers' own conduction of heat would leave a poor thermoelectric.", "The remaining notes are on the crystal's structure and ground state.", "The ground state's bands, in r²SCAN+rVV10, touch or overlap only slightly, and that functional can close a real gap."]}, "run_times": {"this_property": ["r²SCAN single point, 2 runs (9 atoms): 7 s (72 k-points) and 10 s (441 k-points) on 4 vCPUs (AMD EPYC).", "r²SCAN single point with band energies, 2 runs (9 atoms, 324 k-points): 11 s (bands at 143 k-points) and 11 s (bands at 440 k-points) on 16 vCPUs (AMD EPYC).", "r²SCAN single point with band energies, 2 runs (9 atoms, 324 k-points): 8 s (bands at 15 k-points) and 10 s (bands at 38 k-points) on 4 vCPUs (AMD EPYC).", "r²SCAN+SOC single point with band energies, 3 runs (9 atoms, 288 k-points): from 12 s (bands at 27 k-points) to 33 s (bands at 175 k-points) on 16 vCPUs (AMD EPYC), summing to 67 s.", "r²SCAN+SOC single point with band energies, 7 runs (9 atoms, 288 k-points): from 30 s to 2.0 min (both of those: bands at 228 k-points) on 16 vCPUs, summing to 7.7 min.", "BoltzTraP2, band interpolation and Boltzmann transport, 4 runs (9 atoms, 6 bands): from 10 s (944 irreducible k-points) to 72 s (1,872 irreducible k-points) on 4 vCPUs (AMD EPYC), summing to 3.1 min.", "Together these used 2.7 vCPU-hours."]}}